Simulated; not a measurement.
{"property": "capture of carriers at a defect's level", "host": "crystalline InGaZnO₄, with Ga and Zn ordered in rows", "formula": "InGaZnO4", "space_group": "P2/m", "defect": "F on a site of O next to Sn on a site of Ga", "symbol": "F_O–Sn_Ga", "level": "(+1/0)", "lies_on": "site 1 of O's 4 kinds (2 Ga and 2 Zn at a mean 1.99 Å in the crystal)", "series": ["Capture at the levels of F_O–Sn_Ga in crystalline InGaZnO₄, with Ga and Zn ordered in rows", "Capture at the (+1/0) level of F_O in crystalline InGaZnO₄, with Ga and Zn ordered in rows, alone and with a neighbouring defect", "Capture at the (+1/0) level of Sn_Ga in crystalline InGaZnO₄, with Ga and Zn ordered in rows, alone and with a neighbouring defect"], "method": "Every value is calculated by DFT, and not measured, in our plane-wave PAW DFT code. Each is under its method's name: the screened hybrid HSE06; DD-r²SCAN, which is r²SCAN with a share of 1/ε∞ = 0.247 of unscreened exact exchange; the middle-range hybrid HISS; or plain r²SCAN, whose gap is too narrow. The cell has 168 sites, on r²SCAN's lattice, with one mean-value k-point and smooth cutoffs centred on 510 eV (HSE06 and HISS) and 570 eV (DD-r²SCAN and r²SCAN). Each charge's start came from a search of many sites, shapes and spins in r²SCAN and HSE06, on an earlier build. HSE06 relaxed those starts. To find two states that a downhill path joins, one charge's structure is then given the other charge and relaxed. Each method relaxed both states at those spins, and followed each along the line through the minima, with closed shells kept unpolarised. Lower electronic states were searched for at both minima's structures, and not at the other points. The points take a looser SCF tolerance than the default, which moved a test's energy by under 0.2 meV. Where the carrier leaves its orbital on the defect, the difference of the two curves is extended as a straight line. Levels have Kumagai and Oba's correction (Phys. Rev. B 89, 195205), and count from that method's own band edges. The ions beyond the cell are added, as a second vibration that a point charge displaces, to the relaxation energies, Huang–Rhys factors, light, barriers and cross-sections. Cross-sections follow Alkauskas, Yan and Van de Walle (Phys. Rev. B 90, 075202), on each method's anharmonic curves. All take HSE06's electron–phonon coupling with the bands within 26 meV of the edge, uncorrected for the cell's charge, and a point charge's Sommerfeld factor at HSE06's harmonic mean mass. That analysis is by our own code. There is no spin–orbit coupling, dispersion term, vibrational entropy or narrowing of the gap by vibrations.", "lab_check": {"result": "This kind missed most of the marks that were set before it was compared with measurements. Only its levels passed. The figures are HSE06's, mostly for Si, Ge and GaN, and no gate oxide or silicon nitride was checked.", "levels": "Passed in HSE06 and DD-r²SCAN, and missed in the other two. 55 of 57 were found, and missed by 0.13 eV on average (10% of the gap), and by up to 0.67. DD-r²SCAN's missed by 0.13, HISS's by 0.18 and r²SCAN's by 0.28. Differences within a host missed by 0.14 eV, which is 90% of their mean size, though those over 0.2 eV had the right sign in 93% of pairs. The only three in oxides (Ga₂O₃ and ZnO) were all about 0.4 eV too shallow (34 to 71% of their depth). HSE06's gaps of GaN and AlN are 8% too narrow, and the other hybrids' 5 to 16% too wide. Oxides' gaps may be further off.", "relaxation_energies": "Missed. 20 were too large by 0.17 eV on average (53% of the measured mean), as an offset and not a factor, and the other hybrids' were larger still. In GaN about 0.07 eV of that comes from how the measured ones are defined. Changes within a host were good to 28%, and those over 0.1 eV had the right sign in 96% of pairs. Ten phonon energies were 37% too low, largely as they leave out the ions beyond the cell.", "light": "Missed. All 16 energies were too low, by 0.45 eV on average (17%; DD-r²SCAN's missed by 12% and HISS's by 11%) and by up to 1.3 in ZnO, though changes over 0.2 eV within a host all had the right sign. Ten widths in GaN were within 11% on average, but their order was unreliable.", "cross_sections": "Missed badly. 30 of 44 got a value. The 16 that release under three times their relaxation energy were off by a median factor of 10, and by up to 10⁵. The other 14 were off by a median factor of about 6,000, and by up to 10¹⁰ or more, nearly all too low, as were all 7 at attractive centres.", "barriers": "Missed. The cross-sections' own had a value for only 11, which missed by 0.02 eV on average, or as much as their size. Of the 16 classical barriers on the curves, 8 were under 0.1 eV, and the rest were 0.12 to 2.3 eV. So a high barrier or a small cross-section here doesn't show that the real capture is slow."}, "known_error": "A random sample, of 69 levels of 25 defects, was repeated in HSE06 in a cell about twice as large, at one k-point. In gaps over 2 eV the levels moved by 0.3% of the gap on average, the relaxation energies by 1.5% of their mean and the barriers by 5% of theirs. In narrower gaps those were 1.3%, 7% and 27%, the last mostly in a few cases. Cross-sections typically moved under twofold, but at worst by over 10⁵ (in Ge). By the later, fuller set of those repeats, about one in nine distances between the minima, and one in seven Huang–Rhys factors, moved by 10% or more. Searching 26 crossings in all coordinates changed their barriers by about 20% of their mean, and lowered 5 by over 0.1 eV. In a small cell, VASP's HSE06 repeated 172 sums of the two relaxation energies to 0.3% of their mean in the wider gaps, and to 0.5% in the narrower. In one more it ended in another electronic state, and was 55% higher. A barrier that rests on an extended curve is rough. Searching 61 defects again, with three times the random moves, found a lower state at 7 of their 183 stable charges (4%).", "definitions": "Q is the mass-weighted distance along the straight line from the higher charge's minimum (x = 0) to the lower's (x = 1). A charge's relaxation energy is its energy at the other's structure above its own minimum. Its phonon energy is from the cell's curvature along Q about that minimum, and its Huang–Rhys factor counts the phonons in its relaxation. A barrier on the curves is the least classical energy at which the two states meet, with the carrier at its band's edge. Tunnelling or a crossing off the line can make a real activation energy far lower, and a repulsive centre's field adds to it. Marcus's is (released − λ)²/4λ, for the mean relaxation energy λ, where the two are within twofold. A capture is inverted if it releases more than the final charge's relaxation energy. Light's energies are vertical ones, between the level and that band's edge. They're given where they lie in the gap and both charges keep the carrier on the defect, and don't show that it glows. A width is at half height, for a Gaussian. It takes one vibration along the line for all those in the cell, and so is narrower than they would give wherever soft and stiff ones both take part. A cross-section is for direct capture by many phonons alone, into one final structure, and is the coefficient over √(3kT/m), with the density-of-states mass. It leaves out capture through excited or hydrogen-like states, other vibrations, Auger capture and light, so a real one can be far larger. The carrier is taken to be in its band, though many oxides trap holes by themselves. A host's atom between the sites, with an empty site beside it, has sometimes just swung aside by about 1 Å, with its bonds whole. A small v is a vacancy.", "notes_with_values_in_HSE06_unless_they_name_another_method": ["Some of these results are doubtful; see the notes after them."], "band_gap_eV": {"HSE06": 3.02, "DD-r²SCAN": 4.08, "HISS": 4.04, "r²SCAN": 1.79}, "level_above_valence_band_eV": {"HSE06": 2.38, "DD-r²SCAN": 2.93, "HISS": 2.96, "r²SCAN": 1.5}, "distance_between_the_minima_u½Å": {"HSE06": 6.12, "DD-r²SCAN": 5.52, "HISS": 5.15, "r²SCAN": 8.84}, "longest_move_of_an_atom_Å": {"HSE06": 1.0, "DD-r²SCAN": 0.89, "HISS": 0.83, "r²SCAN": 1.4}, "part_of_each_relaxation_energy_from_ions_beyond_the_cell_eV": 0.26, "states": [{"charge": 1, "net_spin_μB": 1, "structure_in_HSE06": "One Sn lies on a 5-fold site of Ga, with 4 O at 2.03 to 2.18 Å and 1 F at 2.28 Å. One F lies 0.46 Å from a 4-fold site of O, with 2 Zn at 2.00 to 2.01 Å, 1 Sn at 2.28 Å and 1 Ga at 2.55 Å. Those two atoms are 2.28 Å apart.", "relaxation_energy_eV": {"HSE06": 1.39, "DD-r²SCAN": 1.41, "HISS": 1.48, "r²SCAN": 1.33}, "phonon_energy_meV": {"HSE06": 15, "DD-r²SCAN": 19, "HISS": 21, "r²SCAN": 23}, "Huang_Rhys_factor": {"HSE06": 80.0, "DD-r²SCAN": 63.0, "HISS": 62.0, "r²SCAN": 50.0}}, {"charge": 0, "net_spin_μB": 0, "structure_in_HSE06": "One Sn lies 0.33 Å from a 5-fold site of Ga, with 4 O at 2.09 to 2.34 Å. One F lies between the sites, with 2 Zn at 1.92 to 1.93 Å, 1 Ga at 2.40 Å and 2 O at 2.44 Å. A 4-fold site of O is empty, 1.57 Å from the Sn and 1.43 Å from the F. Those two atoms are 2.99 Å apart.", "relaxation_is_a_rough_one_from_an_extended_curve_in": "HSE06 and r²SCAN", "relaxation_energy_eV": {"HSE06": 1.24, "DD-r²SCAN": 1.27, "HISS": 1.36, "r²SCAN": 1.59}, "phonon_energy_meV": {"HSE06": 22, "DD-r²SCAN": 23, "HISS": 23, "r²SCAN": 24}, "Huang_Rhys_factor": {"HSE06": 48.0, "DD-r²SCAN": 48.0, "HISS": 51.0, "r²SCAN": 59.0}}], "electron_capture": {"reaction": "F_O–Sn_Ga(+1) + e⁻ → F_O–Sn_Ga(0)", "centre": "attractive", "energy_released_eV": {"HSE06": 0.64, "DD-r²SCAN": 1.15, "HISS": 1.08, "r²SCAN": 0.29}, "barrier_on_the_curves_eV": {"DD-r²SCAN": 0.01, "HISS": 0.02}, "Marcus's_barrier_eV": {"HSE06": 0.09, "DD-r²SCAN": 0.01, "HISS": 0.02, "r²SCAN": 0.23}, "absorbed_light_that_frees_the_carrier_eV": {"HSE06": 2.03, "DD-r²SCAN": 2.56, "HISS": 2.56, "r²SCAN": 1.62}, "doubts_on_the_cross_section": "A value over 1.7e-13 cm² passes what s-wave scattering allows at 300 K, so it only shows that the capture is very fast.", "direct_multiphonon_cross_section_at_300_K_cm²": {"HSE06": 5e-14, "DD-r²SCAN": 3e-12, "HISS": 1.1e-12}, "its_range_among_the_hybrids_in_decades": 1.8, "in_HSE06": {"coupling_eV_per_u½Å": 0.11, "coupling_taken_at": "F_O–Sn_Ga(0)", "Sommerfeld_factor_at_300_K": 6.9, "coefficient_at_300_K_cm³_per_s": 1.2e-06, "cross_section_cm²": {"150 K": 1e-14, "450 K": 8.7e-14}, "its_activation_energy_near_300_K_eV": 0.04}}, "hole_capture": {"reaction": "F_O–Sn_Ga(0) + h⁺ → F_O–Sn_Ga(+1)", "centre": "neutral", "energy_released_eV": {"HSE06": 2.38, "DD-r²SCAN": 2.93, "HISS": 2.96, "r²SCAN": 1.5}, "barrier_rests_on_an_extended_curve_in": "r²SCAN", "barrier_on_the_curves_eV": {"r²SCAN": 0.01}, "Marcus's_barrier_eV": {"HSE06": 0.22, "DD-r²SCAN": 0.47, "HISS": 0.42, "r²SCAN": 0.0}, "emitted_light_eV": {"HSE06": 0.99, "DD-r²SCAN": 1.52, "HISS": 1.48, "r²SCAN": 0.17}, "its_width_at_0_K_eV": {"HSE06": 0.42, "DD-r²SCAN": 0.43, "HISS": 0.45}, "doubts_on_the_cross_section": "The coupling along the line is very weak, as it is where symmetry forbids it, so other vibrations, or a band just past the edge, may carry the capture.", "direct_multiphonon_cross_section_at_300_K_cm²": {"HSE06": 1.3e-21, "DD-r²SCAN": "under 1e-24", "HISS": 1.6e-24}, "in_HSE06": {"coupling_eV_per_u½Å": 0.0011, "coupling_taken_at": "F_O–Sn_Ga(0)", "Sommerfeld_factor_at_300_K": 1.0, "coefficient_at_300_K_cm³_per_s": 1e-14, "cross_section_cm²": {"150 K": 2.1e-22, "450 K": 5.5e-21}, "its_activation_energy_near_300_K_eV": 0.09}}, "agreement_between_methods": {"the_level_lies": {"in the gap's upper half": "HSE06, DD-r²SCAN, HISS and r²SCAN"}, "the_lower_barrier_on_the_curves_is": {"the electron's": "HSE06, DD-r²SCAN and HISS", "the hole's": "r²SCAN"}, "the_electron's_capture_is": {"not inverted": "HSE06, DD-r²SCAN, HISS and r²SCAN"}, "the_hole's_capture_is": {"inverted": "HSE06, DD-r²SCAN, HISS and r²SCAN"}, "range_of_λ_among_the_hybrids_as_percent_of_its_mean": 8}, "atoms_in_HSE06": {"orbital_that_takes_the_carrier": "By Löwdin's projections at x = 0.44 and one k-point, which can make like atoms differ, it has 40% on Sn1 (mostly s), 9% on O3 (mostly p) and 8% on O4 (mostly p), and 6% on the half of the atoms that is furthest from the defect.", "bonds_and_near_distances_that_change_most_Å_from_+1_to_0": ["Sn1–F1 2.278 → 2.989", "O4–Sn1 2.179 → 2.339", "Zn1–F1 2.005 → 1.924", "Zn2–F1 2.006 → 1.928", "O4–Zn4 2.072 → 1.997", "Zn3–O4 2.072 → 1.998"], "columns": "atom | place at x = 0, in Å from the defect's middle | move to x = 1, in Å | moments at x = 0 and 1, in μB | Bader charges likewise", "nearest_atoms": ["Sn1 | 0.98 0.57 -0.09 | -0.25 -0.15 -0.03 | 0.33 0.00 | 2.10 1.48", "F1 | -0.98 -0.57 0.09 | -0.85 -0.48 0.21 | 0.08 0.00 | -0.83 -0.82", "Zn1 | -2.52 0.68 -0.24 | 0.03 0.00 0.01 | 0.01 0.00 | 1.36 1.35", "Zn2 | -0.67 -2.53 -0.23 | 0.01 0.04 0.01 | 0.01 0.00 | 1.37 1.35", "O1 | 2.73 -0.42 0.17 | -0.10 0.03 -0.02 | 0.06 0.00 | -1.32 -1.33", "O2 | 1.00 2.58 0.17 | -0.03 -0.10 -0.01 | 0.06 0.00 | -1.32 -1.33", "O3 | 1.03 0.59 -2.14 | 0.04 0.03 -0.07 | 0.10 0.00 | -1.31 -1.33", "O4 | 0.88 0.51 2.09 | 0.01 0.01 0.12 | 0.08 0.00 | -1.33 -1.35", "Ga1 | -0.68 -0.40 2.62 | 0.01 0.01 0.01 | 0.01 0.00 | 1.97 1.96", "O5 | -0.58 -2.21 2.17 | 0.04 0.00 0.05 | 0.00 0.00 | -1.33 -1.33", "O6 | -2.20 0.60 2.17 | 0.01 0.04 0.06 | 0.00 0.00 | -1.33 -1.33", "Zn3 | 1.03 2.52 2.52 | 0.00 -0.04 -0.02 | 0.01 0.00 | 1.35 1.36", "Zn4 | 2.71 -0.37 2.52 | -0.04 0.02 -0.01 | 0.01 0.00 | 1.35 1.36"]}, "curves_in_HSE06": {"columns": "x | Q in u½Å | the cell's energy in eV above its own minimum, of F_O–Sn_Ga(+1) | of F_O–Sn_Ga(0). Brackets mark a point that the curve leaves out, as one charge's electrons are changing their state there or before it, and a dash one that wasn't obtained.", "points": ["-0.91 | -5.60 | 2.658 | –", "-0.82 | -5.01 | 1.695 | (2.777)", "-0.60 | -3.66 | 0.510 | (1.569)", "-0.30 | -1.83 | 0.072 | (1.073)", "0.00 | 0.00 | 0.000 | (0.881)", "0.11 | 0.68 | 0.014 | (0.784)", "0.22 | 1.36 | 0.058 | 0.671", "0.33 | 2.04 | 0.134 | 0.545", "0.44 | 2.72 | 0.240 | 0.416", "0.56 | 3.40 | 0.370 | 0.291", "0.67 | 4.08 | 0.523 | 0.179", "0.78 | 4.76 | 0.697 | 0.087", "0.89 | 5.44 | 0.897 | 0.024", "1.00 | 6.12 | 1.130 | 0.000", "1.28 | 7.81 | 1.918 | 0.198", "1.46 | 8.95 | 2.735 | 0.668", "1.62 | 9.95 | 3.820 | 1.499", "1.76 | 10.76 | (5.171) | 2.724"]}, "host_crystal": {"primitive_cell_Å": ["6.6346 0.0248 0.0275", "-1.6479 2.8543 0.0000", "1.6985 0.9806 8.6074"], "supercell_matrix": [[-2, -3, 1], [0, 3, -1], [-1, -3, -1]], "nearest_image_Å": 13.2, "means_over_directions_in_r²SCAN": {"optical_permittivity": 4.05, "static_permittivity": 11.9, "mean_longitudinal_optical_phonon_meV": 70}, "masses_of_one_band_and_valley_in_HSE06": {"electron": {"density_of_states": 0.25, "harmonic_mean": 0.25}, "hole": {"density_of_states": 2.1, "harmonic_mean": 1.7}}}, "notes_on_the_results": {"notes_with_values_in_HSE06_unless_they_name_another_method": ["F_O–Sn_Ga(+1) is never the lowest charge (a negative U), by at least 0.39 eV: +2 and 0 are equal at 2.75 eV from the valence band's edge, though their lowest states and its own aren't all on one kind of site.", "This F_O–Sn_Ga(0) lies 0.03 eV above the lowest that was found at that charge, which lies on site 3 of O's 4 kinds (2 Ga and 2 Zn at a mean 2.03 Å in the crystal). The level between the two charges' lowest states, which needs a change of site, is at 2.36 eV from the valence band's edge.", "In F_O–Sn_Ga(0), F has left its site.", "In the search for starts this pair at +1 and 0 lay above its separated parts at every Fermi level, so there it isn't bound, and would last only while they can't move.", "When the lowest F_O–Sn_Ga(0) was given a hole, it relaxed to a state 0.09 eV above the lowest F_O–Sn_Ga(+1), which lies on site 1 of O's 4 kinds (2 Ga and 2 Zn at a mean 1.99 Å in the crystal).", "In HSE06, DD-r²SCAN, HISS and r²SCAN an atom moves by over 0.6 Å, so one straight vibration describes the change only roughly.", "In r²SCAN an atom ended over 0.25 Å from its start, so the values are for another structure than HSE06's."]}, "run_times": ["HSE06 relaxation and search for lower electronic states in our DFT code, 4 runs (168 atoms): 24 to 32 s each on one H100.", "HSE06 in our DFT code: both charges' relaxations, the points of both curves, and the searches for lower electronic states (168 atoms): 303 s on one H100.", "HSE06 relaxation of the perfect supercell, and band edges in the primitive cell, in our DFT code (168 atoms): 20 s on one H200.", "HSE06 electron–phonon couplings with the band edges in our DFT code (168 atoms): 160 s on one H100.", "DD-r²SCAN in our DFT code: both charges' relaxations, the points of both curves, and the searches for lower electronic states (168 atoms): 377 s on one H100.", "DD-r²SCAN relaxation of the perfect supercell, and band edges in the primitive cell, in our DFT code (168 atoms): 20 s on one H200.", "HISS in our DFT code: both charges' relaxations, the points of both curves, and the searches for lower electronic states (168 atoms): 345 s on one H100.", "HISS relaxation of the perfect supercell, and band edges in the primitive cell, in our DFT code (168 atoms): 41 s on one H200.", "r²SCAN in our DFT code: both charges' relaxations, the points of both curves, and the searches for lower electronic states (168 atoms): 1,454 s on 32 vCPUs (AMD EPYC 9755).", "r²SCAN relaxation of the perfect supercell, and band edges in the primitive cell, in our DFT code (168 atoms): 36 s on 32 vCPUs (AMD EPYC)."]}